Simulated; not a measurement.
{"formula": "BaZrNb2O8", "space_group": "P-3m1", "property": "refractive index and optical absorption", "method": {"name": "r²SCAN by independent particles, moved to HSE06's gap, without excitons, local fields, phonons or spin–orbit coupling", "program": "dft", "known_error": "In our tests on 54 crystals with direct gaps over 1.2 eV, it missed the refractive index measured below the gap by 3% on average, while Abbe numbers were about a quarter too high, and absorption near the edge was often only half the measured."}, "notes": ["The onsets share the error of HSE06's gap. In our tests on 35 oxides of early transition metals to which it gave over 4 eV, HSE06's gap was always wider than the measured one, mostly an edge of absorption, by 1.0 eV on average.", "The remaining notes are on the crystal's structure and ground state.", "In a wide-gap oxide of Ti, V, Nb, Ta, Mo or W, the gap in r²SCAN is typically 0 to 15% below the measured edge of absorption, by our tests."], "structure": {"cell": {"a": 5.902, "c": 7.245}, "sites": [["Ba", "1a", 0, 0, 0], ["Zr", "1b", 0, 0, 0.5], ["Nb", "2d", "1/3", "2/3", 0.2437], ["O", "2d", "1/3", "2/3", -0.0013], ["O", "6i", 0.1583, 0.8417, 0.319]], "relaxed_in": "r²SCAN", "starting_structure": "a calculated one from the Alexandria database"}, "values": {"refractive_index_at_long_wavelengths": 1.85, "electronic_permittivity": 3.42, "refractive_index_at_589_nm": 1.88, "refractive_index_at_589_nm_by_polarisation": {"across c": 1.86, "along c": 1.93}, "birefringence_at_long_wavelengths": 0.073, "birefringence_at_589_nm": 0.076, "abbe_number": 35, "onset_of_direct_absorption_at_1_per_μm_eV": 5.81, "onset_above_band_gap_eV": 0.19, "onset_of_direct_absorption_at_10_per_μm_eV": 6.05, "direct_absorption_at_589_nm_per_μm": 0, "efficiency_of_an_ideal_solar_cell_0.5_μm_thick_by_direct_absorption_percent": 0.0}, "ground_state": {"method": "r²SCAN", "program": "dft", "energy_above_hull_meV_per_atom": 127, "magnetic_order": "none"}, "notes_on_the_results": {"notes": ["Every transition is moved up by 1.06 eV, which makes the least direct gap 5.70 eV, as in HSE06. The band gap in HSE06 is 5.62 eV, and without phonons nothing is absorbed between the two.", "The transition across r²SCAN's least direct gap, at Γ, is forbidden or nearly so: its Kane energy 2|p|²/m is under 0.01 eV. The first transition at that point whose mean Kane energy is 1 eV or more lies 0.11 eV higher.", "The polarisations' onsets lie close together: their spread, from where one reaches 1 per μm to where all do, is 0.08 eV.", "Up to 13 eV, the mean ε₂, smoothed by 0.1 eV, has peaks of 5.7 at 7.2 eV, 4.7 at 9.9 eV and 2.9 at 12.4 eV."]}, "run_times": {"this_property": ["HSE06 single point with band energies (12 atoms, 36 k-points, bands at 3 k-points): 17 s on 16 vCPUs (AMD EPYC).", "r²SCAN single point with independent-particle optics (12 atoms, 100 k-points, 112 bands, k·p interpolation between the k-points): 42 s on 4 vCPUs (AMD EPYC).", "r²SCAN single point with independent-particle optics (12 atoms, 100 k-points, 1 k-point for the optics, 47 empty bands): 13 s on 4 vCPUs (AMD EPYC).", "Together these used 8.2 vCPU-minutes."]}}